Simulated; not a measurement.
{"title": "an adsorbed NbOCl₂ taking Cl from the terrace, and leaving as NbOCl₃, on Nb(110) with 4 Cl on the cell's terrace", "sort": "a metal adatom's uptake of a ligand, and its desorption", "process": "chemical etching, by neutral molecules or atoms in a vacuum, with no ions, light or solvent", "equation": "*NbOCl₂ + *Cl → NbOCl₃(g)", "notation": "A star marks an atom or group that is bound to the metal, and (g) one molecule in the gas. The adatom is written with every ligand that touches it, whether or not that also touches the terrace.", "surface": "Nb(110), with one Nb adatom as *NbOCl₂, and 4 further Cl on the terrace in each cell (3.3 per nm²). A learned potential relaxed 240 arrangements, and DFT 3 of the lowest that have just those ligands on the adatom, a further Cl near it and a whole terrace. The lowest that kept those ligands and the terrace in DFT began the search for paths. But the energies count from a form that r²SCAN+rVV10 puts about 0.41 eV lower. It came from a later check, which compared the minima that DFT had already met with any new ones that a learned potential proposed and DFT relaxed, with the further Cl at any distance. Another may be lower still.", "series": [{"series": "A metal's adatom takes a ligand from the terrace and desorbs (the element that it takes: Cl; the atoms of that element that it already has: 2; its other ligands, which are O atoms: 1; the atoms of that element on the cell's terrace: 4)", "what_changes": "the metal and its face", "here": "Nb on Nb(110)"}, {"series": "A metal's adatom takes a ligand from the terrace and desorbs (the metal and its face: Nb on Nb(110); the atoms of that element that it already has: 2; its other ligands, which are O atoms: 1; the atoms of that element on the cell's terrace: 4)", "what_changes": "the element that it takes", "here": "Cl"}, {"series": "A metal's adatom takes a ligand from the terrace and desorbs (the metal and its face: Nb on Nb(110); the element that it takes: Cl; its other ligands, which are O atoms: 1; the atoms of that element on the cell's terrace: 4)", "what_changes": "the atoms of that element that it already has", "here": 2}, {"series": "A metal's adatom takes a ligand from the terrace and desorbs (the metal and its face: Nb on Nb(110); the element that it takes: Cl; the atoms of that element that it already has: 2; the atoms of that element on the cell's terrace: 4)", "what_changes": "its other ligands, which are O atoms", "here": 1}, {"series": "A metal's adatom takes a ligand from the terrace and desorbs (the metal and its face: Nb on Nb(110); the element that it takes: Cl; the atoms of that element that it already has: 2; its other ligands, which are O atoms: 1)", "what_changes": "the atoms of that element on the cell's terrace", "here": 4}], "method": {"slab": "The slab was cut from the bulk crystal, with 4 atomic layers. The lowest 2 are held at the bulk's places. For this record DFT relaxed all but the 32 held atoms of the slab's 72 (Nb₆₅OCl₆), in a periodic cell of 11.41 by 11.41 Å at 109° (1.23 nm²) that is 22.5 Å high.", "dft": "Plane-wave PAW DFT, with a cutoff of 540 eV (around which the plane waves fade out), a 3×3 mesh of k-points centred on Γ, Gaussian smearing of 0.2 eV and a dipole correction. Each gas is one molecule in a box, at the same cutoff. Structures were converged on r²SCAN+rVV10's own forces, to 0.03 eV/Å unless a doubt says otherwise, by our optimiser, in which a learned potential only chooses the next point. Each energy is then a single point with a search for lower electronic states, magnetic ones included. The values in rev-vdW-DF2 and RPBE are such single points on r²SCAN+rVV10's structures, and not those methods' own minima or saddles. RPBE has no dispersion term, so can put a state that dispersion binds, as it does a large adsorbed molecule, far too high.", "search": "Paths were searched with the potential PET-MAD (PET-MAD-S 1.6, learned from r²SCAN without spin), with D3(BJ) added. From 4 choices of reacting atoms it relaxed 376 poses with the bonds half made, tried to climb from 1 of them to saddles, and drove the bonds from 40 other starts, and found 18 paths, repeats included. The choices were of these sorts: with Cl pulled along the terrace; with Cl pulled off the terrace. 4 of the lowest paths were then tried in DFT. Each saddle has a negative curvature in DFT, and was followed down on both sides. A lower path, or another reaction altogether, may exist. Beside those counts, a second search from 40 new starts, with another learned potential, offered DFT three further paths. DFT's choice at that stage came from it. The path from those searches leaves out a move of over 1 Å on the terrace. So a learned potential tried 253 hops, turns and uptakes, in search of a whole route, with any minima that the terrace's symmetry or an exchange of like atoms relates taken as one. DFT sized 1 route, by a few steps of relaxation at new minima, and across the proposed modes of new saddles. The record gives the best that DFT then followed, with each saddle converged and followed down on both sides. ", "zero_point_terms": "They are harmonic, from the vibrations of 8 atoms at and around the reacting bonds, with all the others held.", "warnings": "The optimiser's points go through the program's interface for dynamics, which can warn of a trajectory's energy whenever the search jumps to an unrelated structure. A real change of electronic state at a given structure shows against its single point, and is then listed as a doubt."}, "known_errors": ["This sort of step hasn't been checked against measurements. In a related check of 14 measured bonds of H, O, Cl and I atoms to metals, r²SCAN+rVV10 overbound by a mean 12% (28% in the four with a halogen), where RPBE erred by 5%.", "In 25 such steps whose site and path were searched again, from other seeds and harder, the barrier moved by a mean 0.09 eV (16%). It fell by 0.1 to 0.2 eV in four, and rose by 0.1 to 0.5 eV in six. ", "Energies are electronic ones, extrapolated to no smearing, with no zero-point, thermal or entropy terms and no spin–orbit coupling. They hold for this slab and coverage, and the slab's size wasn't varied for this case.", "The adatom stands for one that a step edge, an ion or earlier etching has supplied, and the cost of making it isn't included. Real metals often etch through a thicker reacted layer, or as dimers and trimers, which weren't calculated."], "doubts": ["Some of these results are doubtful; see the notes after them."], "reacting_bonds": {"mechanism_searched": "The adatom binds one more Cl, which may also stay bound to the terrace. The path ends at the adsorbed NbOCl₃, if that has a minimum, and the desorption is then given only as an energy.", "bonds_to_form": ["Nb65–Cl70"], "bonds_free_to_break_or_stay": ["Nb57–Cl70", "Nb60–Cl70", "Nb61–Cl70", "Nb64–Cl70"]}, "outcome": "One saddle was found on the path. The step's largest rise is from the surface before the step to the products apart. The barrier's saddle is that of the approach across the terrace, with the new bond's atoms still 4.0 Å apart. At the path's end the new ligand is on 3 terrace atoms.", "values": [{"quantity": "barrier", "definition": "The energy of the saddle less that of the surface before the step.", "eV": {"r²SCAN+rVV10": 0.53, "rev-vdW-DF2": 0.42, "RPBE": 0.33}, "agreement": "The slab's 2 methods with dispersion span 0.11 eV, or 21% of r²SCAN+rVV10's value.", "zero_point_term_to_add_eV": {"r²SCAN+rVV10": -0.01}}, {"quantity": "reverse barrier", "definition": "The energy of the saddle less that of the path's end.", "eV": {"r²SCAN+rVV10": 0.27, "rev-vdW-DF2": 0.21, "RPBE": 0.16}, "agreement": "The slab's 2 methods with dispersion span 0.06 eV, or 22% of r²SCAN+rVV10's value.", "zero_point_term_to_add_eV": {"r²SCAN+rVV10": 0.0}}, {"quantity": "largest rise", "definition": "Each method's own largest rise from one state to a later one, between the reactants and the products, among the states that it calculated. In r²SCAN+rVV10 it's from the surface before the step to the products apart.", "eV": {"r²SCAN+rVV10": 5.74, "rev-vdW-DF2": 4.99, "RPBE": 2.71}, "agreement": "The slab's 2 methods with dispersion span 0.75 eV, or 13% of r²SCAN+rVV10's value.", "zero_point_term_to_add_eV": {"r²SCAN+rVV10": -0.02}}, {"quantity": "reaction energy", "definition": "The energy of the products apart less that of the surface before the step. It's negative where the step releases energy. The surface after is the lowest of 3 relaxed forms.", "eV": {"r²SCAN+rVV10": 5.74, "rev-vdW-DF2": 4.99, "RPBE": 2.71}, "agreement": "The slab's 2 methods with dispersion agree on the sign, and span 0.75 eV, or 13% of r²SCAN+rVV10's value. RPBE, without dispersion, has the same sign as r²SCAN+rVV10.", "zero_point_term_to_add_eV": {"r²SCAN+rVV10": -0.02}}, {"quantity": "reaction energy before anything leaves", "definition": "The energy of the path's end less that of the surface before the step. The path's end may not be the adsorbed product's lowest form.", "eV": {"r²SCAN+rVV10": 0.25, "rev-vdW-DF2": 0.21, "RPBE": 0.17}, "agreement": "The slab's 2 methods with dispersion agree on the sign, and span 0.04 eV, or 16% of r²SCAN+rVV10's value. RPBE, without dispersion, has the same sign as r²SCAN+rVV10.", "zero_point_term_to_add_eV": {"r²SCAN+rVV10": 0.0}}, {"quantity": "desorption energy of what leaves", "definition": "The energy of the products apart less that of the path's end. It includes the surface's relaxation afterwards, and no barrier to it was searched for. The path's end may not be the adsorbed product's lowest form.", "eV": {"r²SCAN+rVV10": 5.49, "rev-vdW-DF2": 4.78, "RPBE": 2.54}, "agreement": "The slab's 2 methods with dispersion agree on the sign, and span 0.71 eV, or 13% of r²SCAN+rVV10's value. RPBE, without dispersion, has the same sign as r²SCAN+rVV10.", "zero_point_term_to_add_eV": {"r²SCAN+rVV10": -0.01}}], "rate_constants": {"about": "log₁₀ of rates in s⁻¹ over one saddle at one site, by harmonic transition-state theory. Each takes its method's energies, and r²SCAN+rVV10's quantum vibrations of the atoms that the zero-point terms cover, with those under 50 cm⁻¹ raised to that. The spread is that of the methods with dispersion. It isn't the whole error, since tunnelling, other paths, anharmonic motion and the other atoms' entropy are left out. None is given where a barrier is too low for the theory, or from a molecule that the method binds by under 3kT. They haven't been checked against measurements, and aren't rates of growth or etching.", "tables": [{"of": "From the surface before the step over the saddle. The products lie above this saddle, so the whole step can be far slower.", "rates": [{"celsius": 25, "log10_per_second": {"r²SCAN+rVV10": 3.6, "rev-vdW-DF2": 5.3, "RPBE": 7.0}, "spread_in_decades": 1.7}, {"celsius": 250, "log10_per_second": {"r²SCAN+rVV10": 7.4, "rev-vdW-DF2": 8.4, "RPBE": 9.4}, "spread_in_decades": 1.0}, {"celsius": 600, "log10_per_second": {"r²SCAN+rVV10": 9.5, "rev-vdW-DF2": 10.1, "RPBE": 10.6}, "spread_in_decades": 0.6}]}, {"of": "Backwards from the path's end over the saddle.", "rates": [{"celsius": 25, "log10_per_second": {"r²SCAN+rVV10": 7.7, "rev-vdW-DF2": 8.8, "RPBE": 9.7}, "spread_in_decades": 1.1}, {"celsius": 250, "log10_per_second": {"r²SCAN+rVV10": 9.7, "rev-vdW-DF2": 10.3, "RPBE": 10.8}, "spread_in_decades": 0.6}, {"celsius": 600, "log10_per_second": {"r²SCAN+rVV10": 10.8, "rev-vdW-DF2": 11.1, "RPBE": 11.4}, "spread_in_decades": 0.3}]}]}, "notes": ["In the surface after the step the other adsorbed Cl atoms are in the lowest arrangement that was relaxed for this record, so the energies to the gas include their rearranging.", "A separate search found no form of the adsorbed product that lies more than 0.05 eV below the path's end in r²SCAN+rVV10."], "states": {"about": "All of these are r²SCAN+rVV10's, unless a key names another method. An atom's number is its place in the cell, and a bonded neighbour is any atom within about 1.3 times the sum of the covalent radii, which at a saddle can be a mere contact. Energies count from the surface before the step, with any arriving gas far away. An imaginary wavenumber is from DFT's curvature along a direction that the optimiser's model gave, so its size is a lower limit. Where a molecule has no bound empty level, its LUMO is a state of its box. A d band's centre is taken from 10 eV below the Fermi level to 5 eV above. The dipole is the whole cell's, and is positive where its positive end is on top.", "in_order": [{"state": "the surface before the step", "is": "a minimum", "energy_eV": 0.0, "lengths_Å": {"Nb65–Cl70": 5.36, "Nb57–Cl70": 2.9, "Nb60–Cl70": 2.55, "Nb61–Cl70": 2.56, "Nb64–Cl70": 2.86}, "bonded_neighbours_Å": {"Nb57": "Cl69 2.63, Cl70 2.90, 10 Nb at 2.77 to 3.44", "Nb60": "Cl70 2.55, 10 Nb at 2.76 to 3.49", "Nb61": "Cl70 2.56, 10 Nb at 2.74 to 3.49", "Nb64": "Cl72 2.63, Cl67 2.70, Cl70 2.86, 10 Nb at 2.85 to 3.41", "Nb65": "O66 2.07, Nb53 2.54, Nb52 2.62, Nb56 2.84, Nb49 3.32, Cl67 2.58, Cl68 2.63", "Cl70": "Nb60 2.55, Nb61 2.56, Nb64 2.86, Nb57 2.90"}, "bader_charges_e": {"Nb57": 0.28, "Nb60": 0.08, "Nb61": 0.15, "Nb64": 0.39, "Nb65": 0.73, "Cl70": -0.71}, "work_function_eV": 3.98, "d_band_centres_from_the_fermi_level_eV": {"Nb57": 0.59, "Nb60": 0.54, "Nb61": 0.51, "Nb64": 0.47, "Nb65": 0.32}, "dipole_e_Å": 0.5}, {"state": "the path's start", "is": "a minimum", "energy_eV": 0.0, "lengths_Å": {"Nb65–Cl70": 5.36, "Nb57–Cl70": 2.9, "Nb60–Cl70": 2.55, "Nb61–Cl70": 2.56, "Nb64–Cl70": 2.86}}, {"state": "the saddle", "is": "a saddle", "energy_eV": 0.53, "lengths_Å": {"Nb65–Cl70": 3.95, "Nb57–Cl70": 2.59, "Nb60–Cl70": 2.5, "Nb61–Cl70": 3.73, "Nb64–Cl70": 4.15}, "angles_deg": {"Nb57–Cl70–Nb65": 75, "Nb60–Cl70–Nb65": 100, "Nb61–Cl70–Nb65": 125, "Nb64–Cl70–Nb65": 140}, "imaginary_wavenumber_per_cm": 65, "bonded_neighbours_Å": {"Nb57": "Cl70 2.59, Cl69 2.60, 10 Nb at 2.76 to 3.48", "Nb60": "Cl70 2.50, 10 Nb at 2.79 to 3.37", "Nb61": "10 Nb at 2.74 to 3.37", "Nb64": "Cl72 2.58, Cl67 2.66, 10 Nb at 2.79 to 3.40", "Nb65": "O66 2.09, Nb53 2.56, Nb52 2.59, Nb56 2.87, Nb49 3.27, Cl67 2.59, Cl68 2.61", "Cl70": "Nb60 2.50, Nb57 2.59"}, "bader_charges_e": {"Nb57": 0.37, "Nb60": 0.23, "Nb61": 0.01, "Nb64": 0.25, "Nb65": 0.76, "Cl70": -0.71}, "work_function_eV": 4.01, "dipole_e_Å": 0.48}, {"state": "the path's end", "is": "a minimum", "energy_eV": 0.25, "lengths_Å": {"Nb65–Cl70": 2.74, "Nb57–Cl70": 2.69, "Nb60–Cl70": 2.76, "Nb61–Cl70": 4.45, "Nb64–Cl70": 4.94}, "bonded_neighbours_Å": {"Nb57": "Cl69 2.56, Cl70 2.69, 10 Nb at 2.75 to 3.49", "Nb60": "Cl70 2.76, 10 Nb at 2.82 to 3.35", "Nb61": "10 Nb at 2.75 to 3.32", "Nb64": "Cl72 2.56, Cl67 2.78, 10 Nb at 2.81 to 3.45", "Nb65": "O66 2.11, Cl67 2.57, Cl68 2.64, Cl70 2.74, Nb53 2.60, Nb52 2.65, Nb56 2.76, Nb49 3.43", "Cl70": "Nb56 2.66, Nb57 2.69, Nb65 2.74, Nb60 2.76"}, "bader_charges_e": {"Nb57": 0.29, "Nb60": 0.12, "Nb61": 0.0, "Nb64": 0.23, "Nb65": 0.9, "Cl70": -0.74}, "work_function_eV": 3.95, "dipole_e_Å": 0.52, "other_bonds_since_the_reactants": "Nb56–Cl70 formed"}, {"state": "the surface after the step", "is": "a minimum", "bonded_neighbours_Å": {"Nb57": "10 Nb at 2.77 to 3.30", "Nb60": "Cl72 2.54, 10 Nb at 2.77 to 3.46", "Nb61": "10 Nb at 2.77 to 3.36", "Nb64": "Cl69 2.72, 10 Nb at 2.77 to 3.31"}, "bader_charges_e": {"Nb57": -0.04, "Nb60": 0.13, "Nb61": -0.12, "Nb64": 0.11}, "work_function_eV": 4.45, "dipole_e_Å": 0.18}, {"state": "the leaving gas", "is": "a molecule of NbOCl₃", "lengths_Å": {"Nb65–Cl70": 2.28}, "bonded_neighbours_Å": {"Nb65": "O66 1.68, Cl67 2.28, Cl70 2.28, Cl68 2.28", "Cl70": "Nb65 2.28"}, "bader_charges_e": {"Nb65": 2.43, "Cl70": -0.53}, "homo_lumo_gap_eV": {"r²SCAN+rVV10": 4.71}}]}, "structures": {"about": "Positions in Å of the reacting groups and the atoms that hold them, with the vacuum along +z. The minima and saddles are r²SCAN+rVV10's. The slab is periodic in its plane, so two bonded atoms may be printed a cell apart.", "the path's start": "Nb49 3.68 5.44 13.04; Nb51 5.73 0.09 13.06; Nb52 4.71 2.70 12.85; Nb53 6.71 5.37 12.84; Nb54 5.74 8.14 12.96; Nb56 7.66 2.61 12.84; Nb57 9.47 5.31 13.06; Nb60 10.42 2.58 12.95; Nb61 0.94 5.49 12.94; Nb64 1.86 2.74 13.08; Nb65 6.03 3.88 14.79; O66 6.22 1.89 14.23; Cl67 3.48 3.65 15.04; Cl68 5.36 6.42 14.94; Cl70 11.39 4.03 14.81", "the saddle": "Nb49 3.68 5.45 13.02; Nb51 5.72 0.10 13.06; Nb52 4.71 2.71 12.84; Nb53 6.71 5.37 12.84; Nb54 5.74 8.13 12.96; Nb56 7.64 2.61 12.86; Nb57 9.46 5.30 13.12; Nb60 10.49 2.60 13.05; Nb61 0.90 5.42 12.87; Nb64 1.87 2.75 13.01; Nb65 5.95 3.89 14.79; O66 6.21 1.90 14.23; Cl67 3.37 3.70 14.98; Cl68 5.32 6.42 14.94; Cl70 9.88 3.77 15.16", "the path's end": "Nb49 3.68 5.44 13.04; Nb51 5.72 0.09 13.05; Nb52 4.76 2.71 12.86; Nb53 6.71 5.39 12.80; Nb54 5.75 8.13 12.97; Nb56 7.65 2.57 12.88; Nb57 9.44 5.30 13.07; Nb60 10.50 2.63 13.01; Nb61 0.88 5.42 12.90; Nb64 1.90 2.80 13.01; Nb65 6.15 3.85 14.81; O66 6.19 1.82 14.25; Cl67 3.60 3.67 15.04; Cl68 5.43 6.39 14.96; Cl70 8.86 3.56 15.03"}, "notes_on_the_results": {"doubts": ["Another form of this site rearranged as DFT relaxed it, and ended 0.36 eV below the one from which the first paths were sought."]}, "run_times": ["search for an adatom's site with the learned potential PET-MAD and D3(BJ), 2 runs (72 atoms): 555 to 639 s each on 16 vCPUs (AMD EPYC).", "r²SCAN+rVV10 relaxation, with the learned potential PET-MAD choosing the steps, 13 runs (67 to 72 atoms): 180 to 434 s each on 16 vCPUs (AMD EPYC, AMD EPYC 9755, Intel Xeon, Intel Xeon Platinum 8488C).", "r²SCAN+rVV10 single point, with a search for lower electronic states, 17 runs (67 to 72 atoms): 731 to 2,355 s each on 16 vCPUs (AMD EPYC, AMD EPYC 9755, Intel Xeon).", "r²SCAN+rVV10 relaxations of a molecule in the DFT code, from several shapes and spins (5 atoms): 271 s on 8 vCPUs (AMD EPYC).", "starts for a second search with the learned potential PET-MAD and D3(BJ), 2 runs (72 atoms): 162 to 355 s each on 8 vCPUs (AMD EPYC, Intel Xeon).", "searches for saddles and their ends with a learned potential, and not DFT, 7 runs (72 atoms): 35 to 174 s each on one shared H100.", "single points on a second search's paths with the learned potential PET-MAD and D3(BJ), 2 runs (72 atoms): 63 to 88 s each on 4 vCPUs (AMD EPYC, Intel Xeon).", "search for the step's paths with the learned potential PET-MAD and D3(BJ), 2 runs (72 atoms): 614 to 1,177 s each on 16 vCPUs (AMD EPYC).", "r²SCAN+rVV10 search for saddles and their ends in the DFT code, with the learned potential PET-MAD choosing the steps, 2 runs (72 atoms): 1,915 to 2,757 s each on 16 vCPUs (AMD EPYC 9755, Intel Xeon).", "relaxations with the learned potential PET-MAD and D3(BJ) (67 atoms): 356 s on 8 vCPUs (AMD EPYC).", "r²SCAN+rVV10 relaxation of a molecule in the DFT code, with the learned potential PET-MAD choosing the steps, 2 runs (5 atoms): 42 to 43 s each on 8 vCPUs (Intel Xeon).", "r²SCAN+rVV10 single point of a molecule in the DFT code, with a search for lower electronic states, 2 runs (5 atoms): 96 to 98 s each on 8 vCPUs (Intel Xeon).", "rev-vdW-DF2 single point of a molecule in the DFT code, with a search for lower electronic states (5 atoms): 51 s on 8 vCPUs (AMD EPYC).", "RPBE single point of a molecule in the DFT code, with a search for lower electronic states (5 atoms): 28 s on 8 vCPUs (AMD EPYC).", "rev-vdW-DF2 single point, with a search for lower electronic states, 2 runs (72 atoms): 593 to 604 s each on 16 vCPUs (AMD EPYC 9755, Intel Xeon).", "RPBE single point, with a search for lower electronic states, 2 runs (72 atoms): 259 to 569 s each on 16 vCPUs (AMD EPYC, AMD EPYC 9755).", "rev-vdW-DF2 single points on 3 structures in the DFT code, with a search for lower electronic states, 2 runs (72 atoms): 1,746 to 1,961 s each on 16 vCPUs (AMD EPYC 9755, Intel Xeon Platinum 8488C).", "RPBE single points on 3 structures in the DFT code, with a search for lower electronic states, 2 runs (72 atoms): 1,857 to 1,860 s each on 16 vCPUs (AMD EPYC 9755).", "r²SCAN+rVV10 force constants by finite differences in the DFT code, 7 runs (67 to 72 atoms): 651 to 3,028 s each on 16 vCPUs (AMD EPYC, AMD EPYC 9755, Intel Xeon, Intel Xeon 6975P-C).", "r²SCAN+rVV10 force constants by finite differences in the DFT code (5 atoms): 294 s on 8 vCPUs (Intel Xeon).", "relaxations with a learned potential, and not DFT (72 atoms): 1 s on one shared H100.", "r²SCAN+rVV10 rough relaxation of a proposed saddle across its mode in the DFT code, with the learned potential PET-MAD choosing the steps (72 atoms): 179 s on 16 vCPUs (AMD EPYC 9755)."]}